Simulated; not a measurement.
{"formula": "Ti3GeC2", "space_group": "P6_3/mmc", "property": "the elastic constants, and the bulk, shear and Young's moduli", "method": {"name": "small strains, starting from the crystal as relaxed in revPBE", "program": "our DFT code", "run_in": "revPBE", "as_run": ["Our DFT code strained the relaxed crystal, in revPBE."], "in_general": "The cell is strained slightly along each independent direction, its atoms are relaxed, and the elastic constants are read from the stresses, in the ground state's own method and magnetic order. The moduli are Hill's means for a dense polycrystal at 0 K. They say how a perfect crystal gives at first, and nothing of when it yields or breaks. Our DFT code, VASP or ABINIT gives the forces and stresses, and our own scripts fit the constants to them. Outside our DFT code they also relax the atoms, and they correct VASP's stress for its cutoff."}, "notes": ["Our DFT code strained the relaxed crystal, in revPBE."], "values": {"bulk_modulus_in_GPa": 168, "shear_modulus_in_GPa": 124, "Young's_modulus_in_GPa": 299}, "structure": {"cell": {"a": 3.111, "c": 17.997}, "sites": [["Ti", "2a", 0, 0, 0], ["Ti", "4f", "1/3", "2/3", 0.1319], ["Ge", "2b", 0, 0, 0.25], ["C", "4f", "1/3", "2/3", 0.5715]], "relaxed_in": "revPBE", "starting_structure": "a calculated one from the Materials Project"}, "notes_on_the_results": {"notes": ["Elastic constants in GPa (atoms relaxed under strains of about 2%, x along a and y in the plane of a and b): C₁₁ = 342, C₁₂ = 88.0, C₁₃ = 85.2, C₃₃ = 313, C₄₄ = 124.", "A polycrystal, by Hill's mean: bulk modulus 168 GPa, shear modulus 124 GPa, Young's modulus 299 GPa, Poisson's ratio 0.20."]}, "run_times": {"this_calculation": ["Our DFT code, revPBE relaxation in a fixed cell for the elastic constants, 4 runs (12 atoms, 1,936 k-points): from 19 s (5 steps) to 66 s (6 steps) on 16 vCPUs, summing to 2.9 min."]}}